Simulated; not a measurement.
{"material": "amorphous Nb₀.₆Ta₀.₄O₂.₅ on Ge", "family": "amorphous insulators on silicon, germanium and other cubic channels", "design": {"channel": "Ge", "host": "Nb", "guest": "Ta", "share": 0.4, "nitrogen": 0}, "what": "one cell of amorphous Nb₀.₆Ta₀.₄O₂.₅", "formula": "Nb17Ta11O70", "method": "Quenched from the melt with the learned potential PET-MAD, which also gave the vibrations, and relaxed with its cell in r²SCAN (our DFT code). The gap with vibrations is from one snapshot, so its difference from the gap at rest is noisy. A gap is at Γ. It passes over one filled level for every 20 anions, and up to as many empty ones that are spread over fewer than ten atoms. Our DFT code is version 0.2.0, and VASP is version 6.6.1, in our patched build r10. PET-MAD gives forces in two ways, as the gradient of its energy and by a quicker direct prediction, which needn't agree with it. This cell was quenched with the gradient, and the glasses in the method's own check against measurements with the direct forces. The optical permittivity is from r²SCAN in VASP.", "check_against_measurements": {"summary": "This method failed its check, against internal photoemission from one group on 12 channels and photoemission from seven groups on silicon. Between channels, a change in the insulator's conduction edge over the channel's valence edge was 0.68 eV off (root mean square), where 0.5 was allowed and predicting no change gives 0.70. A change of insulator was 0.69 eV off for electrons, against 0.64, and 0.87 for holes, against 0.92. Without silica, both were about twice as far off as predicting no change. Against internal photoemission, the conduction edges of insulators other than silica lay 0.5 eV too low on silicon, on average, and 0.5 eV too high on germanium. Barriers for holes were 0.7 eV too high on average, and Al₂O₃'s and HfO₂'s on silicon 0.9 to 2.3 eV too high. Nine of the alloy channels weren't compared, SiGe among them. The channel's gap, which the barrier for electrons subtracts, is unchecked, as are the density, the permittivity and the bonds.", "properties": {}}, "caveats": ["By our own rule, a cell is partly crystallised if its cations' strongest Bragg peak is over half a perfect crystal's. Glassy ones have 0.15 to 0.4 of it, and some lie between.", "The hybrid's gaps of these glasses can miss those of real films by about 2 eV either way. Silica's is 9.9 eV against a measured 8.9 (Afanas'ev and Stesmans, 2000)."], "quench_ps": 13.8, "partly_crystallised": false, "density_g_cm3": 5.208, "optical_permittivity_zz": 4.209, "gap_ev": {"r2scan": 3.603, "hse06": 4.638, "dielectric_dependent_pbe0": 5.288, "dielectric_dependent_pbe0_with_vibrations": 4.614}, "cations": {"Nb": {"anions_around": 5.471, "median_bond_angstrom": 1.937}, "Ta": {"anions_around": 5.818, "median_bond_angstrom": 1.96}}, "largest_force_left_ev_angstrom": 0.033, "structure_from_learned_potential": {"lattice_angstrom": [[11.594, 0.0, 0.0], [0.0, 11.594, 0.0], [0.0, 0.0, 11.594]], "sites_fractional": [["Nb", 0.6151, 0.3651, 0.4592], ["O", 0.5798, 0.2823, 0.3287], ["O", 0.0391, 0.188, 0.0995], ["O", 0.4181, 0.6319, 0.069], ["Nb", 0.3861, 0.9942, 0.2695], ["Ta", 0.0622, 0.3509, 0.0031], ["O", 0.1069, 0.1592, 0.4891], ["Ta", 0.8563, 0.1766, 0.0875], ["O", 0.2666, 0.0206, 0.4075], ["O", 0.4466, 0.3654, 0.7332], ["O", 0.2844, 0.5754, 0.3646], ["Ta", 0.2073, 0.1505, 0.7899], ["O", 0.4265, 0.8841, 0.1463], ["O", 0.3205, 0.4286, 0.9658], ["O", 0.7584, 0.9649, 0.7891], ["Ta", 0.2018, 0.4344, 0.2857], ["Ta", 0.2591, 0.1947, 0.405], ["O", 0.6835, 0.163, 0.0286], ["Nb", 0.3605, 0.7781, 0.0491], ["O", 0.2914, 0.5233, 0.6151], ["O", 0.5033, 0.6221, 0.7235], ["O", 0.8591, 0.0907, 0.9469], ["O", 0.1695, 0.2702, 0.2868], ["O", 0.2463, 0.3704, 0.4481], ["O", 0.6028, 0.7387, 0.2641], ["Nb", 0.8991, 0.9199, 0.3084], ["O", 0.906, 0.0413, 0.1816], ["O", 0.7378, 0.9773, 0.3151], ["Ta", 0.3412, 0.3596, 0.6013], ["Nb", 0.3243, 0.6308, 0.5029], ["Nb", 0.7101, 0.099, 0.8697], ["O", 0.8177, 0.7788, 0.34], ["O", 0.8743, 0.8126, 0.9509], ["O", 0.1093, 0.9279, 0.5615], ["Nb", 0.116, 0.8, 0.6808], ["Nb", 0.4033, 0.9823, 0.8172], ["O", 0.6608, 0.8201, 0.5256], ["Nb", 0.6731, 0.5895, 0.2617], ["O", 0.0396, 0.7737, 0.3703], ["O", 0.6413, 0.2626, 0.5794], ["Nb", 0.5521, 0.4775, 0.779], ["O", 0.201, 0.7725, 0.0573], ["O", 0.5417, 0.0533, 0.8581], ["O", 0.067, 0.9462, 0.0122], ["O", 0.6943, 0.4438, 0.7184], ["O", 0.0769, 0.0828, 0.7277], ["Ta", 0.0368, 0.7775, 0.0078], ["O", 0.4968, 0.3007, 0.0914], ["O", 0.0708, 0.5453, 0.3051], ["O", 0.0806, 0.6317, 0.6597], ["O", 0.3708, 0.2176, 0.5249], ["O", 0.6495, 0.5266, 0.4031], ["Ta", 0.6455, 0.8571, 0.3691], ["O", 0.0505, 0.4757, 0.8972], ["Ta", 0.1691, 0.8735, 0.4049], ["Nb", 0.9885, 0.5511, 0.7651], ["O", 0.9598, 0.8201, 0.1745], ["O", 0.0158, 0.6372, 0.0947], ["O", 0.6812, 0.7595, 0.7502], ["O", 0.5025, 0.9326, 0.3744], ["O", 0.9175, 0.99, 0.4599], ["O", 0.2223, 0.7574, 0.5327], ["O", 0.9547, 0.8556, 0.7032], ["O", 0.1453, 0.2469, 0.9109], ["O", 0.2873, 0.0572, 0.9082], ["Ta", 0.5571, 0.7606, 0.6448], ["O", 0.2293, 0.8569, 0.7614], ["Nb", 0.4303, 0.457, 0.0618], ["Nb", 0.0911, 0.0379, 0.1396], ["O", 0.5966, 0.5022, 0.1645], ["Nb", 0.7953, 0.3203, 0.6392], ["O", 0.9011, 0.3243, 0.0208], ["Nb", 0.5942, 0.2088, 0.1754], ["O", 0.762, 0.2332, 0.2075], ["O", 0.8622, 0.6415, 0.7852], ["O", 0.0662, 0.7241, 0.8591], ["Ta", 0.8293, 0.8151, 0.7983], ["O", 0.4706, 0.6971, 0.5103], ["O", 0.7328, 0.2218, 0.7805], ["O", 0.925, 0.4199, 0.6946], ["O", 0.8345, 0.5738, 0.2331], ["O", 0.1254, 0.4168, 0.1311], ["O", 0.468, 0.8808, 0.6879], ["O", 0.2901, 0.8351, 0.3112], ["O", 0.2296, 0.2871, 0.6988], ["O", 0.0744, 0.976, 0.2986], ["O", 0.4077, 0.8375, 0.9088], ["Nb", 0.9704, 0.6615, 0.2509], ["O", 0.5546, 0.4788, 0.9351], ["O", 0.374, 0.1609, 0.2952], ["Nb", 0.005, 0.0757, 0.5707], ["O", 0.2466, 0.0305, 0.1625], ["O", 0.5317, 0.0669, 0.1928], ["O", 0.4784, 0.4296, 0.5163], ["O", 0.3403, 0.4381, 0.2056], ["O", 0.3323, 0.0761, 0.703], ["O", 0.891, 0.1858, 0.6109], ["O", 0.7885, 0.3849, 0.4951]]}, "structure_after_r2scan": {"lattice_angstrom": [[11.172, -0.157, 0.031], [-0.157, 11.14, 0.206], [0.031, 0.206, 12.022]], "sites_fractional": [["Nb", 0.6053, 0.3529, 0.468], ["O", 0.5818, 0.2765, 0.339], ["O", 0.0448, 0.2154, 0.1002], ["O", 0.4107, 0.6252, 0.0774], ["Nb", 0.399, 0.9933, 0.2611], ["Ta", 0.091, 0.3648, 0.0016], ["O", 0.1083, 0.1308, 0.5036], ["Ta", 0.8598, 0.206, 0.0885], ["O", 0.2815, 0.0009, 0.4106], ["O", 0.4246, 0.368, 0.7264], ["O", 0.3072, 0.5613, 0.3572], ["Ta", 0.2024, 0.1374, 0.7975], ["O", 0.438, 0.8977, 0.1308], ["O", 0.2718, 0.4183, 0.9872], ["O", 0.7567, 0.9596, 0.8249], ["Ta", 0.1949, 0.4237, 0.2874], ["Ta", 0.2585, 0.1772, 0.4117], ["O", 0.6827, 0.1953, 0.0309], ["Nb", 0.3636, 0.7816, 0.0463], ["O", 0.2767, 0.5213, 0.5957], ["O", 0.4936, 0.628, 0.6939], ["O", 0.8586, 0.0919, 0.9732], ["O", 0.1599, 0.2444, 0.2889], ["O", 0.2279, 0.3561, 0.4462], ["O", 0.5946, 0.7149, 0.2558], ["Nb", 0.8949, 0.9267, 0.3043], ["O", 0.9053, 0.0706, 0.2014], ["O", 0.7277, 0.9625, 0.3109], ["Ta", 0.3156, 0.3531, 0.6002], ["Nb", 0.3692, 0.6086, 0.4861], ["Nb", 0.7091, 0.1027, 0.8931], ["O", 0.8117, 0.7609, 0.3426], ["O", 0.8599, 0.8002, 0.9698], ["O", 0.1102, 0.8987, 0.5547], ["Nb", 0.1163, 0.8306, 0.7048], ["Nb", 0.4104, 0.9754, 0.8139], ["O", 0.6862, 0.8486, 0.5273], ["Nb", 0.6619, 0.5645, 0.2444], ["O", 0.0363, 0.7718, 0.3639], ["O", 0.6281, 0.2469, 0.5908], ["Nb", 0.5368, 0.4828, 0.7682], ["O", 0.2, 0.7833, 0.0225], ["O", 0.5401, 0.0538, 0.8815], ["O", 0.0644, 0.9723, 0.0518], ["O", 0.6819, 0.4394, 0.7162], ["O", 0.0905, 0.0387, 0.7289], ["Ta", 0.0243, 0.8105, 0.0254], ["O", 0.4693, 0.2855, 0.0726], ["O", 0.0666, 0.5403, 0.3148], ["O", 0.0914, 0.6608, 0.682], ["O", 0.3722, 0.2161, 0.5241], ["O", 0.6482, 0.5118, 0.3865], ["Ta", 0.6463, 0.8247, 0.3746], ["O", 0.0695, 0.4919, 0.888], ["Ta", 0.1854, 0.8519, 0.4002], ["Nb", 0.9938, 0.5429, 0.7593], ["O", 0.941, 0.8294, 0.1772], ["O", 0.0292, 0.6548, 0.1087], ["O", 0.7009, 0.7512, 0.7415], ["O", 0.5023, 0.914, 0.3606], ["O", 0.9077, 0.9819, 0.4566], ["O", 0.2749, 0.7476, 0.4953], ["O", 0.9295, 0.8855, 0.6822], ["O", 0.1392, 0.2382, 0.9061], ["O", 0.2754, 0.0263, 0.9024], ["Ta", 0.5808, 0.775, 0.6367], ["O", 0.2663, 0.8594, 0.7442], ["Nb", 0.4129, 0.4465, 0.0569], ["Nb", 0.1061, 0.0746, 0.1695], ["O", 0.5813, 0.4544, 0.1605], ["Nb", 0.7888, 0.3053, 0.6434], ["O", 0.9139, 0.3472, 0.0042], ["Nb", 0.5912, 0.2392, 0.1745], ["O", 0.7625, 0.2743, 0.1993], ["O", 0.8755, 0.6346, 0.8044], ["O", 0.0361, 0.8169, 0.8549], ["Ta", 0.8448, 0.8179, 0.8109], ["O", 0.5219, 0.7046, 0.4876], ["O", 0.7387, 0.2211, 0.7909], ["O", 0.9246, 0.4125, 0.6887], ["O", 0.8279, 0.5641, 0.2154], ["O", 0.1146, 0.4254, 0.1436], ["O", 0.4958, 0.8994, 0.6872], ["O", 0.2773, 0.8374, 0.273], ["O", 0.1977, 0.2802, 0.6909], ["O", 0.0784, 0.9857, 0.3067], ["O", 0.4265, 0.8235, 0.9087], ["Nb", 0.9653, 0.6582, 0.2531], ["O", 0.5198, 0.485, 0.9207], ["O", 0.3818, 0.1622, 0.3049], ["Nb", 0.9889, 0.0428, 0.5766], ["O", 0.2647, 0.0581, 0.1575], ["O", 0.5486, 0.0829, 0.1985], ["O", 0.4688, 0.4432, 0.5133], ["O", 0.3345, 0.421, 0.2035], ["O", 0.352, 0.1045, 0.7223], ["O", 0.8849, 0.1681, 0.6177], ["O", 0.7791, 0.3798, 0.5022]]}, "run_times": ["r²SCAN and HSE06 on the channel's crystal in our DFT code (8 atoms): 44 s on 16 vCPUs (Intel Xeon).", "melt and quench of the insulator on the channel with PET-MAD, 10 runs (223 atoms): 529 to 1,405 s each on 16 vCPUs (AMD EPYC, Intel Xeon).", "r²SCAN relaxation of the stack in our DFT code, 10 runs (223 atoms): 254 to 591 s each on 16 vCPUs (AMD EPYC, Intel Xeon).", "melt, quench and vibrations of the glass with PET-MAD, on its energy's gradient, 6 runs (98 atoms): 3,064 to 4,422 s each on 4 vCPUs (AMD EPYC).", "r²SCAN relaxation of the glass in our DFT code, 6 runs (98 atoms): 240 to 503 s each on 16 vCPUs (AMD EPYC, Intel Xeon).", "levels of the glass in our DFT code, once with HSE06 and twice with dielectric-dependent PBE0, 6 runs (98 atoms): 241 to 470 s each on 16 vCPUs (AMD EPYC, Intel Xeon)."]}